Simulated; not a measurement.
{"formula": "BaBiO2Cl", "space_group": "Cmcm", "property": "Seebeck coefficient against doping and temperature", "of": {"carriers": "electrons"}, "method": {"name": "Boltzmann equation at a constant relaxation time, on HSE06's bands with spin–orbit coupling, as our own script fitted them to its levels and r²SCAN's", "program": "The DFT code and BoltzTraP2 26.3.1", "known_error": "In our only tests with gaps over 1 eV in r²SCAN, on three oxides and TiCoSb, whose gaps reach 2.2 eV, it fell short of all 14 measured coefficients, typically by a third."}, "notes": ["BoltzTraP2 interpolated the bands from 282 k-points that symmetry leaves distinct, and misses further points near the edges by about 1 meV.", "Each mass is that of one parabolic band with as many electrons and the same conductivity or Seebeck coefficient.", "The values without an axis are for grains of all orientations side by side.", "While one sign of carrier conducts, the coefficient depends on how the relaxation time changes with energy, and not on its length. The second set of values has scattering in proportion to the density of states, which in doped crystals missed measurements by more, nearly always falling short, and sometimes had the wrong sign.", "The highest power factor is sought among the dopings of 10¹⁷ to 10²¹ per cm³ that give the coefficient the carriers' own sign, and leave the Fermi level within 0.5 eV of the gap.", "Doping only moves the Fermi level in the static crystal's bands, which is crude at 10²¹ per cm³. Phonon drag and polarons are left out, and whether the crystal can be so doped or so heated isn't calculated.", "The remaining notes are on the crystal's structure and ground state.", "With spin–orbit coupling a gap in r²SCAN is usually too narrow, so it needn't be nearer the real one than the gap without."], "structure": {"cell": {"a": 5.919, "b": 13.066, "c": 5.712}, "sites": [["Ba", "4c", 0, 0.1186, 0.25], ["Bi", "4c", 0, 0.4244, 0.25], ["O", "8e", 0.2743, 0, 0], ["Cl", "4c", 0, 0.7535, 0.25]], "relaxed_in": "r²SCAN", "starting_structure": "a calculated one from the Materials Project"}, "values": {"net_doping_per_cm3": [1e+18, 1e+19, 1e+20, 1e+21], "seebeck_coefficient_microvolt_per_K": {"300 K": [-591, -394, -203, -57], "600 K": [-672, -474, -278, -98], "900 K": [-712, -514, -316, -125]}, "seebeck_coefficient_with_scattering_by_density_of_states_microvolt_per_K": {"300 K": [-535, -339, -159, -44], "600 K": [-633, -435, -242, -90], "900 K": [-688, -490, -294, -121]}, "seebeck_coefficient_by_axis_microvolt_per_K": {"a": {"300 K": [-572, -374, -181, -14], "600 K": [-631, -432, -234, -40], "900 K": [-661, -463, -264, -64]}, "b": {"300 K": [-576, -379, -190, -43], "600 K": [-652, -454, -257, -72], "900 K": [-688, -489, -292, -97]}, "c": {"300 K": [-599, -401, -211, -64], "600 K": [-683, -484, -288, -107], "900 K": [-722, -524, -326, -133]}}, "conductivity_over_relaxation_time_1e18_per_ohm_m_s": {"300 K": [0.027, 0.27, 2.6, 21], "600 K": [0.023, 0.23, 2.3, 19], "900 K": [0.021, 0.21, 2.0, 18]}, "conductivity_over_relaxation_time_by_axis_1e18_per_ohm_m_s": {"a": {"300 K": [0.015, 0.15, 1.4, 6.4], "600 K": [0.01, 0.1, 0.96, 5.3], "900 K": [0.0073, 0.073, 0.7, 4.3]}, "b": {"300 K": [0.0084, 0.084, 0.78, 5.1], "600 K": [0.0064, 0.063, 0.61, 4.4], "900 K": [0.0051, 0.051, 0.5, 3.8]}, "c": {"300 K": [0.057, 0.56, 5.6, 50], "600 K": [0.053, 0.53, 5.2, 48], "900 K": [0.05, 0.5, 4.9, 46]}}, "fermi_level_above_the_conduction_band_bottom_eV": {"300 K": [-0.11, -0.05, 0.02, 0.15], "600 K": [-0.28, -0.16, -0.04, 0.14], "900 K": [-0.47, -0.29, -0.11, 0.12]}, "conductivity_mass_in_electron_masses": {"300 K": [1.1, 1.1, 1.1, 1.4], "600 K": [1.2, 1.2, 1.2, 1.5], "900 K": [1.4, 1.4, 1.4, 1.6]}, "seebeck_mass_in_electron_masses": {"300 K": [2.1, 2.1, 2.1, 1.9], "600 K": [2.0, 2.0, 2.0, 1.8], "900 K": [1.8, 1.8, 1.8, 1.6]}, "highest_power_factor_over_relaxation_time_1e10_W_per_m_K2_s": {"300 K": 11, "600 K": 23, "900 K": 32}, "doping_at_that_power_factor_per_cm3": {"300 K": 2e+20, "600 K": 4e+20, "900 K": 5e+20}, "seebeck_coefficient_at_that_power_factor_microvolt_per_K": {"300 K": -154, "600 K": -166, "900 K": -175}, "gap_of_these_bands_eV": 4.04}, "ground_state": {"method": "r²SCAN", "program": "dft", "energy_above_hull_meV_per_atom": 0, "magnetic_order": "none"}, "notes_on_the_results": {"notes": ["The bands are r²SCAN's, corrected by a fit to HSE06's own levels at 39 k-points. Near the edges the fit misses a point that is left out of it by about 1 meV, on average.", "The bands have a gap of 4.04 eV, against a gap of 3.39 eV in r²SCAN with spin–orbit coupling.", "Within 0.3 eV of their bottom, the conduction bands have minima at a point near k = (0.36, 0, 0) (2 valleys). Here k is in the reciprocal axes of the conventional cell. Valleys with a barrier of under 15 meV between them count as one.", "The remaining notes are on the crystal's structure and ground state.", "Without spin–orbit coupling, a wide gap in r²SCAN of an oxide of Bi is typically within about 10% of the measured edge of absorption."]}, "run_times": {"this_property": ["r²SCAN+SOC single point with band energies, 5 runs (10 atoms, 48 k-points): from 10 s (bands at 8 k-points) to 29 s (bands at 110 k-points) on 16 vCPUs (AMD EPYC), summing to 87 s.", "Gaussian-process model of a hybrid's correction to the bands, 3 runs: 1 to 2 s each on 4 vCPUs (AMD EPYC), summing to 4 s.", "HSE06+SOC single point with band energies, 2 runs (10 atoms, 3×3×3 k-mesh, light settings): 60 s (bands at 18 k-points) and 67 s (bands at 13 k-points) on 16 vCPUs (AMD EPYC).", "BoltzTraP2, band interpolation and Boltzmann transport (10 atoms, 7 bands, 282 irreducible k-points): 5 s on 4 vCPUs (AMD EPYC).", "BoltzTraP2, band interpolation and search for valleys (10 atoms, 7 bands, 282 irreducible k-points): 2 s on 4 vCPUs (AMD EPYC).", "Together these used 58 vCPU-minutes."]}}